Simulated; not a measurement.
{"formula": "Y2MnO4(AsO4)", "space_group": "I-4m2", "property": "surface energy and band edges", "of": {"face": "(1 0 0)", "termination": "2 O, with Y2MnO4As at 1.28 Å beneath it as cut"}, "method": {"name": "r²SCAN+U (U = 1.7 eV on Mn) on a slab, with HSE06 for the band edges that are marked so", "program": "dft", "known_error": "Magnets with a gap are untested, and on ten faces of other crystals ionisation energies were on average 0.8 eV too low in r²SCAN and 0.4 eV off in HSE06, and up to 1.7 and 1.1 too low. No slab in those tests had a U."}, "notes": ["The slab was started in the crystal's magnetic order, and no other was tried at the face.", "The band edges are the crystal's own, and leave out the face's states in the gap.", "The moments are sizes, for each element's outermost atoms, however deep those lie. Each is within a sphere whose radius is about 0.4 of its atom's shortest bond, so a change in that bond at the face changes the value by that alone.", "The cut breaks 9.0 Y–O (2.31 Å) bonds per nm², for the two new faces together.", "In the slab's middle, the orbitals that have a U started from the crystal's own filling. Near its faces they went on from a thinner slab's, which had started from that too. The free atoms were slightly shaken. The outer ions' other fillings weren't searched, and one may lie lower.", "The slab is bare and stoichiometric. A learned potential (PET-OMat) chose its cut and starting positions, from which r²SCAN+U relaxed it, with its middle held. A reconstruction may have been missed.", "The remaining notes are on the crystal's structure and ground state.", "In our tests on oxides, the gap in r²SCAN with a U missed measured ones by 0.5 eV on average, and was about as often too wide as too narrow.", "r²SCAN+U can choose the wrong magnetic order, or give one to a crystal that really has none."], "caution": "Some of these results are doubtful; see the notes after them.", "values": {"surface_energy_J_per_m2": 0.65, "ionisation_energy_eV": 7.08, "electron_affinity_eV": 5.2, "ionisation_energy_hse06_eV": 8.07, "electron_affinity_hse06_eV": 4.78, "gap_at_face_eV": 1.66, "filled_surface_states_above_valence_top_eV": 0.23, "tensile_surface_stress_averaged_over_directions_N_per_m": 1.5, "outer_atoms_move_out_from_slab_middle_A": {"O": -0.01}, "moment_within_spheres_of_topmost_atoms_μB": {"Mn": 1.52}, "their_moment_within_spheres_in_the_crystal_μB": {"Mn": 1.53}}, "structure": {"cell": {"a": 7.086, "c": 6.256}, "sites": [["Y", "2a", 0, 0, 0], ["Y", "2c", 0, 0.5, 0.25], ["Mn", "2b", 0, 0, 0.5], ["As", "2d", 0, 0.5, 0.75], ["O", "8i", 0.1812, 0, 0.6748], ["O", "8i", 0.3189, 0, 0.0749]], "relaxed_in": "r²SCAN+U (U = 1.7 eV on Mn)", "starting_structure": "a calculated one, made by putting other elements into a structure from the Materials Project or the Crystallography Open Database and relaxing it with the learned potential PET-OMat", "slab": {"atoms": 120, "thickness_A": 17.7, "surface_cell": {"a": 9.45, "b": 9.45, "gamma": 97.1}}}, "ground_state": {"method": "r²SCAN+U", "program": "dft", "energy_above_hull_meV_per_atom": 67, "magnetic_order": "antiferromagnetic"}, "notes_on_the_results": {"notes": ["In HSE06 the crystal and the slab may have their open shells in different states, so its band edges are less sure."]}, "run_times": {"this_property": ["The learned potential PET-OMat, first guess at the structure, which DFT may not use (24 atoms): 12 s on 4 vCPUs (AMD EPYC).", "The learned potential PET-OMat, screening and relaxations of candidate slabs, 5 runs: from 11 s (at most 96 atoms) to 6.7 min (at most 96 atoms, 9 faces) on 16 vCPUs, summing to 16 min.", "r²SCAN+U relaxation in a fixed cell, 11 runs (spin-polarised): from 41 s (24 atoms, 40 k-points, 6 steps) to 13 min (192 atoms, 4 k-points, cell with vacuum, 6 steps) on 16 vCPUs (Intel Xeon), summing to 46 min.", "r²SCAN+U single point, 18 runs (spin-polarised): from 17 s (24 atoms, 40 k-points) to 17 min (192 atoms, 4 k-points, cell with vacuum) on 16 vCPUs (Intel Xeon), summing to 62 min.", "r²SCAN+U single point with band energies, 4 runs (spin-polarised, cell with vacuum): from 5.3 min (96 atoms, 8 k-points, bands at 22 k-points) to 22 min (192 atoms, 4 k-points, bands at 14 k-points) on 16 vCPUs (Intel Xeon), summing to 40 min.", "r²SCAN+U single point with band energies (24 atoms, 30 k-points, bands at 1 k-point, spin-polarised): 39 s on 4 vCPUs (Intel Xeon).", "HSE06 single point with band energies (24 atoms, 30 k-points, bands at 2 k-points, spin-polarised): 1.9 min on 16 vCPUs (Intel Xeon).", "HSE06 single point, 4 runs (spin-polarised, cell with vacuum): from 98 min (72 atoms, 4 k-points) to 2.6 h (120 atoms, 2 k-points) on 32 vCPUs (Intel Xeon), summing to 7.8 h.", "HSE06 single point, with its SCF unconverged (120 atoms, 2 k-points, spin-polarised, cell with vacuum): 44 min on 32 vCPUs (Intel Xeon).", "Together these used 319 vCPU-hours.", "These runs were for 4 cuts of its faces together."]}}